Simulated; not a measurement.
{"formula": "Ca4GdO(BO3)3", "space_group": "Cm", "property": "the electronic and static permittivities, Born charges and optical vibrations at Γ", "method": {"name": "the dielectric response, starting from the crystal as relaxed in BLYP", "program": "our DFT code", "run_in": "BLYP", "as_run": ["Our DFT code calculated the response to a field and the vibrations at Γ by perturbation theory in BLYP, for the relaxed crystal, in its magnetic order."], "by_quantity": ["birefringence: BLYP, of the electrons alone, at long wavelengths; in size", "refractive index: BLYP, of the electrons alone, at long wavelengths"], "in_general": "Perturbation theory gives the electronic permittivity and, except in most magnets, the Born charges. Where it can't take the ground state's functional, another stands in. Harmonic vibrations give the ions' part. Against measurements, r²SCAN's electronic permittivity was typically 5% off (HSE06's 2%), at worst 31% high or 66% low, and the top frequency 3%. Across 120 crystals, r²SCAN's static permittivity was typically 4% off below 20, and 21% above. Our DFT code gives the electrons' response and force constants. A repeat uses VASP. Our own scripts take slopes where runs give only forces or Berry phases, impose symmetry and sum rules, find the modes, and apply Gonze and Lee's formulas."}, "notes": ["Our DFT code calculated the response to a field and the vibrations at Γ by perturbation theory in BLYP, for the relaxed crystal, in its magnetic order."], "values": {"electronic_permittivity": 3.17, "static_permittivity": 12.0, "refractive_index": 1.779, "birefringence": 0.035, "lowest_optical_vibration_at_Γ_in_cm⁻¹": 49, "highest_vibration_at_Γ_without_the_longitudinal_shift_in_cm⁻¹": 1292, "highest_vibration_at_Γ_with_the_longitudinal_shift_in_cm⁻¹": 1297}, "structure": {"cell": {"a": 8.208, "b": 16.315, "c": 3.608, "beta": 101.26}, "sites": [["Ca", "4b", 0, 0.1133, 0], ["Ca", "4b", 0.1224, 0.3191, 0.3323], ["Gd", "2a", 0.36, 0, 0.6778], ["B", "2a", 0.7346, 0, 0.3747], ["B", "4b", 0.3056, 0.1957, 0.7509], ["O", "2a", 0.1869, 0, 0.0963], ["O", "2a", 0.5612, 0, 0.2843], ["O", "4b", 0.1498, 0.173, 0.5543], ["O", "4b", 0.3194, 0.4261, 0.4195], ["O", "4b", 0.3225, 0.2706, 0.9353], ["O", "4b", 0.4424, 0.1441, 0.7574]], "relaxed_in": "BLYP", "starting_structure": "a measured one from the Crystallography Open Database"}, "notes_on_the_results": {"notes": ["Electronic permittivity ε∞, with the ions held: 3.19 along b, and from 3.09 to 3.22 in the plane of a and c, with a mean of 3.17. Well below the gap and above the vibrations, the mean gives a refractive index of 1.779, and the birefringence is 0.035.", "Born charges in e, as means over directions, with their range over an element's sites: Ca +2.40 to +2.46, Gd +3.74, B +1.93 to +2.12, O −2.35 to −1.86.", "Static permittivity, with the ions free and the cell held: 14.1 along b, and from 9.84 to 12.0 in the plane of a and c, with a mean of 12.0. Of the 8.83 that the ions add to the mean, 1.44 comes from the vibration at 121 cm⁻¹ (kinetic energy 43% Ca, 39% O and 15% Gd), 1.16 from that at 212 cm⁻¹ (57% O and 35% Ca) and 0.95 from that at 287 cm⁻¹ (53% O and 40% Ca). The lowest vibration that adds 0.1 or more is at 49 cm⁻¹ (50% O, 30% Ca and 20% Gd), and adds 0.12. The polar vibrations' mean frequency, weighted by what each adds and taken over inverse squares, is 160 cm⁻¹.", "Optical vibrations at Γ, without the longitudinal shift, run from 49 to 1292 cm⁻¹, and number 51. The lowest one's kinetic energy is 50% O, 30% Ca and 20% Gd, and the highest one's 71% B and 29% O. With the field that a long polar wave brings, the highest frequency in any direction is 1297 cm⁻¹."]}, "run_times": {"this_calculation": ["Our DFT code, BLYP DFPT Γ-point phonons, permittivity and Born charges with their ground state (36 atoms, 24 k-points, spin-polarised): 53 min on 16 vCPUs (AMD EPYC)."]}}